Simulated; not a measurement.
{"formula": "MgTi2O4", "space_group": "P1", "property": "relaxed structure and formation energy", "method": {"name": "r²SCAN+U (U = 1.4 eV on Ti)", "program": "dft", "known_error": "On oxides and halides with a U in our tests, it missed measured formation enthalpies by 0.03 eV per atom and volumes by 1% on average. Its competing phases and elements may have used any of our builds. Put on one zero, their energies agreed within 0.13 meV per atom in nine of ten, but about one magnetic run in fifty ended in another state."}, "notes": ["A learned potential took the relaxation's first steps, and DFT finished it. No distortion of lower symmetry was looked for, except any that an order of spins or orbitals brings, so the crystal may be unstable against one.", "The hull is built from a list of measured and predicted phases of these elements, in the same method. Most of those were relaxed by a learned potential and then loosely by DFT, which in a few left the potential's cell as it was.", "The energies of the metals with a U, and of O₂, F₂ and Cl₂, each have a shift that is fitted to measured formation enthalpies.", "A label such as Mg1 counts that element's sites, in the structure's order.", "The formation energy is relative to hcp Mg, Ti's fitted energy and O₂'s fitted energy.", "In our tests on six oxides and oxyhalides of Ti or V with one d electron, the gap in r²SCAN with a U was 0.1 to 0.7 eV too narrow in three, but about 0.8 too wide in the three whose measured gaps are only 0.1 to 0.2 eV.", "r²SCAN+U can choose the wrong magnetic order, or give one to a crystal that really has none.", "A U can give moments to a compound with one d electron that really has none, as it does the metal SrVO₃, and VO₂, whose ions really pair.", "With a U, an order of the d orbitals can distort a crystal far more than it really does."], "caution": "Some of these results are doubtful; see the notes after them.", "structure": {"cell": {"a": 5.991, "b": 6.038, "c": 14.913, "alpha": 90.61, "beta": 90.02, "gamma": 119.53}, "sites": [["Mg", "1a", 0, 0, 0], ["Mg", "1a", 0.0012, 0.0057, 0.6242], ["Mg", "1a", 0.3319, 0.6663, 0.9587], ["Mg", "1a", 0.6623, 0.3349, 0.2942], ["Mg", "1a", 0.6664, 0.3395, 0.6676], ["Mg", "1a", 0.9983, 0.0063, 0.3778], ["Ti", "1a", 0.1626, 0.8267, 0.1694], ["Ti", "1a", 0.1635, 0.3302, 0.1688], ["Ti", "1a", 0.3259, 0.167, 0.8351], ["Ti", "1a", 0.3303, 0.6734, 0.3362], ["Ti", "1a", 0.3316, 0.6692, 0.7108], ["Ti", "1a", 0.501, 0.5046, 0.5025], ["Ti", "1a", 0.5079, 0.0158, 0.5033], ["Ti", "1a", 0.6629, 0.3311, 0.043], ["Ti", "1a", 0.6651, 0.8348, 0.1678], ["Ti", "1a", 0.8315, 0.1626, 0.8357], ["Ti", "1a", 0.8379, 0.6763, 0.8357], ["Ti", "1a", 0.9935, 0.5035, 0.5033], ["O", "1a", 0.0163, 0.5205, 0.2459], ["O", "1a", 0.1468, 0.8373, 0.9121], ["O", "1a", 0.1633, 0.31, 0.9144], ["O", "1a", 0.1684, 0.3651, 0.4222], ["O", "1a", 0.1896, 0.8309, 0.4201], ["O", "1a", 0.3129, 0.1427, 0.0903], ["O", "1a", 0.3347, 0.6623, 0.0919], ["O", "1a", 0.3367, 0.6827, 0.5812], ["O", "1a", 0.3563, 0.2001, 0.5795], ["O", "1a", 0.4728, 0.509, 0.2492], ["O", "1a", 0.495, 0.98, 0.2477], ["O", "1a", 0.5011, 0.0253, 0.7534], ["O", "1a", 0.5141, 0.4993, 0.7579], ["O", "1a", 0.6414, 0.8156, 0.4231], ["O", "1a", 0.6637, 0.3372, 0.4247], ["O", "1a", 0.6676, 0.3421, 0.9132], ["O", "1a", 0.6875, 0.8616, 0.9127], ["O", "1a", 0.8138, 0.1755, 0.5799], ["O", "1a", 0.8329, 0.6494, 0.5812], ["O", "1a", 0.8344, 0.6856, 0.0853], ["O", "1a", 0.8484, 0.1632, 0.0902], ["O", "1a", 0.9798, 0.4792, 0.7575], ["O", "1a", 0.9957, 0.0005, 0.2445], ["O", "1a", 0.9964, 0.9985, 0.7571]], "relaxed_in": "r²SCAN+U (U = 1.4 eV on Ti)", "before_relaxation": {"source": "a calculated one from the Materials Project", "space_group": "P3m1", "cell": {"a": 5.979, "c": 15.033}, "sites": [["Mg", "1a", 0, 0, 0], ["Mg", "1a", 0, 0, 0.2527], ["Mg", "1a", 0, 0, 0.6249], ["Mg", "1b", "1/3", "2/3", 0.3225], ["Mg", "1b", "1/3", "2/3", 0.9625], ["Mg", "1c", "2/3", "1/3", 0.6686], ["Ti", "1b", "1/3", "2/3", 0.5738], ["Ti", "1c", "2/3", "1/3", 0.3018], ["Ti", "1c", "2/3", "1/3", 0.9121], ["Ti", "3d", 0.1722, 0.8278, 0.7893], ["Ti", "3d", 0.5056, 0.4944, 0.1245], ["Ti", "3d", 0.8212, 0.1788, 0.4523], ["O", "1a", 0, 0, 0.3858], ["O", "1a", 0, 0, 0.8655], ["O", "1b", "1/3", "2/3", 0.194], ["O", "1b", "1/3", "2/3", 0.6998], ["O", "1c", "2/3", "1/3", 0.0388], ["O", "1c", "2/3", "1/3", 0.5378], ["O", "3d", 0.1594, 0.8406, 0.5369], ["O", "3d", 0.178, 0.822, 0.049], ["O", "3d", 0.4929, 0.5071, 0.8736], ["O", "3d", 0.5025, 0.4975, 0.3743], ["O", "3d", 0.8202, 0.1798, 0.2066], ["O", "3d", 0.8447, 0.1553, 0.7149]]}}, "values": {"formation_energy_eV_per_atom": -3.107, "energy_above_hull_meV_per_atom": 23, "band_gap_eV": 0.99, "gap_is_direct": false, "least_direct_gap_eV": 1.09, "density_g_per_cm3": 3.91, "volume_Å3_per_atom": 11.17, "magnetic_order": "ferrimagnetic", "kind_of_order_is_decided_in_this_method": false, "net_moment_μB_per_formula_unit": 1.0, "dimensions_of_bonding": 3, "is_polar": true, "nearest_neighbours_Å": {"Ti–O": 1.94, "Mg–O": 1.95}, "neighbours": {"Mg1 and Mg5": "6 O at 2.07 to 2.11 Å [MgO₆ octahedron, angles 84 to 96°]", "Mg2, Mg3, Mg4 and Mg6": "4 O at 1.95 to 2.01 Å [MgO₄ tetrahedron]", "Ti1, Ti2, Ti3, Ti4, Ti6, Ti7, Ti9, Ti10, Ti11 and Ti12": "6 O at 1.96 to 2.14 Å [TiO₆ octahedron, angles 82 to 96°]", "Ti5 and Ti8": "4 O at 1.94 to 1.97 Å [TiO₄ tetrahedron, angles 106 to 113°]", "O1, O4, O5, O7, O10, O11, O14, O15, O23 and O24": "3 Ti at 1.98 to 2.14 Å and 1 Mg at 1.95 to 2.01 Å", "O2, O3, O9, O17, O18 and O19": "2 Ti at 1.96 to 2.09 Å and 2 Mg at 1.97 to 2.09 Å", "O6, O12, O13, O20, O21 and O22": "3 Ti at 1.96 to 2.12 Å and 1 Mg at 2.10 to 2.11 Å", "O8 and O16": "4 Ti at 1.94 to 2.13 Å"}, "shortest_distances_of_other_pairs_Å": {"Ti–Ti": 2.95, "Mg–Ti": 2.96, "Mg–Mg": 3.51}, "lowest_mixture_of_other_formulas": [{"formula": "Ti2O3", "space_group": "Immm", "share_of_atoms": 0.714, "formation_energy_eV_per_atom": -3.146, "structure_is_from": "OQMD"}, {"formula": "MgO", "space_group": "Fm-3m", "share_of_atoms": 0.286, "formation_energy_eV_per_atom": -3.047, "structure_is_from": "the Materials Project"}], "energy_above_that_mixture_meV_per_atom": 10}, "measured": ["Measured on MgTi2O4 (spinel, Fd-3m): density 4.05 g/cm³ (pycnometry)."], "notes_on_the_results": {"notes": ["The crystal's relaxation began in space group P3m1 with 42 atoms in the primitive cell, and didn't keep that symmetry.", "Through their 6 O, Mg1 and Mg5 each share edges with 6 Ti, and corners with 3 Mg (Mg–O–Mg 120 to 123°) and 3 Ti. Through their 4 O, Mg2 and Mg3 each share corners with 3 Mg (Mg–O–Mg 120 to 123°) and 9 Ti. Through their 4 O, Mg4 and Mg6 each share corners with 12 Ti. Through its 4 to 6 O, each Ti shares edges with 0 to 2 Mg and 0 to 6 Ti, and corners with 3 to 6 Mg and 0 to 9 Ti (Ti–O–Ti 119 to 127°).", "The crystal lies 23 meV per atom above another structure of this formula, one from the Materials Project in space group P4_1. That structure has a formation energy of −3.130 eV per atom and 11.2 Å³ per atom, and is listed with 28 atoms in its primitive cell. On its own mesh of k-points, that structure's gap is 1.3 eV in r²SCAN+U (a full calculation may find another magnetic order, and a gap that differs by about 1 eV).", "The magnetic order is undecided, since the lowest states are too close to rank with confidence.", "Occupations of the d shells' natural orbitals, out of 1 for each spin, with U = 1.4 eV on Ti: Ti8, majority 0.96, 0.22, 0.20, 0.16, 0.14 and minority 0.16 × 2, 0.14, 0.10, 0.08; Ti4, majority 0.93, 0.25, 0.21, 0.12, 0.11 and minority 0.22, 0.20, 0.10 × 2, 0.08; Ti5, majority 0.96, 0.20, 0.19, 0.15, 0.13 and minority 0.18, 0.16, 0.15, 0.11, 0.08; Ti10, majority 0.90, 0.26, 0.21, 0.16, 0.12 and minority 0.23, 0.20, 0.10 × 2, 0.07. Other sites are left out.", "The electrons with a U may settle in several states, and this is the lowest that a search found in this cell. The orbitals with a U have less symmetry than the starting structure, and the atoms were free to follow.", "The band gap runs from the top of the valence bands at the zone-boundary point k = (0.5, −0.5, 0.5) in the minority spin to the bottom of the conduction bands at Γ in the other. The least direct gap within one spin lies at a point near k = (0.08, −0.4, 0.26). Here k is in the reciprocal axes of the conventional cell."]}, "run_times": {"relaxation_and_ground_state": ["The learned potential PET-MAD, first guess at the structure, which DFT may not use (42 atoms): 18 s on 4 vCPUs (AMD EPYC).", "r²SCAN+U single point, 19 runs (spin-polarised): from 42 s (42 atoms, 36 k-points) to 14 min (42 atoms, 96 k-points) on 16 vCPUs (AMD EPYC), summing to 85 min.", "r²SCAN+U single point (84 atoms, 25 k-points, spin-polarised, light settings): 6.0 min on 32 vCPUs (Intel Xeon).", "r²SCAN+U search for the lowest filling of the orbitals (42 atoms, 9 k-points, spin-polarised, light settings): 24 min on 4 vCPUs (AMD EPYC).", "r²SCAN+U search for the lowest filling of the orbitals, 2 runs (42 atoms, 9 k-points, spin-polarised, light settings): 42 s to 7.2 min each on 16 vCPUs (AMD EPYC).", "r²SCAN+U single point, 48 runs: from 14 s (42 atoms, 12 k-points, spin-polarised, light settings) to 4.0 min (84 atoms, 25 k-points, spin-polarised, light settings) on 16 vCPUs (AMD EPYC), summing to 84 min.", "r²SCAN+U relaxation, 5 runs (spin-polarised): from 6.2 min (42 atoms, 40 k-points, 13 steps) to 22 min (84 atoms, 48 k-points, 2 steps) on 16 vCPUs (AMD EPYC), summing to 59 min.", "r²SCAN+U relaxation, 3 runs (spin-polarised): from 13 min (42 atoms, 40 k-points, 7 steps) to 2.9 h (84 atoms, 25 k-points, 15 steps) on 16 vCPUs (AMD EPYC), summing to 3.3 h.", "r²SCAN+U single point with band energies, 2 runs (42 atoms, 96 k-points, spin-polarised): 2.8 min (bands at 52 k-points) and 5.5 min (bands at 185 k-points) on 16 vCPUs (AMD EPYC).", "Together these used 123 vCPU-hours."]}}